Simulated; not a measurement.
{"title": "Ge₂H₆(g) + H* → GeH₃* + GeH₄(g), at a surface Si atom that is rebonded to a step on H-covered Si(001)-2×1 with rebonded SB steps", "sort": "exchange with a surface group", "process": "epitaxy on Si from the vapour, or its doping, pretreatment or contamination", "equation": "Ge₂H₆(g) + H* → GeH₃* + GeH₄(g)", "surface": "H-covered Si(001)-2×1 with rebonded SB steps: a strip of the top layer, three dimers long, that repeats every eight surface spacings. The steps cross its dimer rows, and the lower terrace's first atoms are bonded to their edges. Each dangling bond bears H. The site is a surface Si atom that is rebonded to a step. In the equation, * marks a group on the surface.", "molecules": ["digermane"], "series": [{"series": "exchange with a surface group, as the face changes (reaction: Ge₂H₆(g) + H* → GeH₃* + GeH₄(g); crystal: Si; cover of the other sites: H)", "what_changes": "the face", "here": "(001)-2×1 with rebonded SB steps, at a surface Si atom that is rebonded to a step"}, {"series": "exchange with a surface group, as the reaction changes (crystal: Si; face: (001)-2×1 with rebonded SB steps; cover of the other sites: H; at a surface Si atom that is rebonded to a step)", "what_changes": "the reaction", "here": "Ge₂H₆(g) + H* → GeH₃* + GeH₄(g)"}], "method": {"slab": "The slab has 7 atomic layers, and was built at the bulk's r²SCAN+rVV10 lattice constants. Its lowest two layers are held, as is the underside's ending of H. The top's reconstruction and cover were chosen, and weren't tested against others. For this record DFT relaxed all but the 128 held atoms of the slab's 296 (Si₂₀₄H₉₂), in a periodic cell of 15.37 by 30.75 Å at 90° (4.73 nm²) that is 25 Å high.", "dft": "Plane-wave PAW DFT in our DFT code, with a cutoff of 510 eV (around which the plane waves fade out), the single k-point (0.25, 0.25), Gaussian smearing of 0.02 eV and a dipole correction. Each gas is one molecule in a box, at the same cutoff. Structures were converged on r²SCAN+rVV10's own forces, to 0.03 eV/Å unless a doubt says otherwise, by our optimiser, in which a learned potential only chooses the next point. Each energy is then a single point with a search for lower electronic states, magnetic ones included. The values in HSE06-D3(BJ), rev-vdW-DF2, RPBE and ωB97M-V are such single points on r²SCAN+rVV10's structures, and not those methods' own minima or saddles. RPBE has no dispersion term, so can put a state that dispersion binds, as it does a large adsorbed molecule, far too high.", "search": "Paths were searched with the potential PET-MAD (PET-MAD-S 1.6, learned from r²SCAN without spin), with D3(BJ) added. From 2 choices of reacting atoms it relaxed 144 poses with the bonds half made, tried to climb from 18 of them to saddles, and drove the bonds from 10 other starts, and found 6 paths, repeats included. The choices were of these sorts: the two bonds swap partners; the molecule's Ge atom gives one of its own H atoms to the leaving group, and takes the surface's. 3 of the lowest paths were then tried in DFT. The record gives one that runs downhill from the gas if there is one, and otherwise the lowest, preferring those without side reactions. Each saddle has a negative curvature in DFT, and was followed down on both sides. A lower path, or another reaction altogether, may exist. Any barrier between the gas and the path's start wasn't searched for in DFT.", "clusters": "A value “on a cluster” is the slab's in ωB97M-V, plus the named method's less ωB97M-V's on H16Ge2Si4, which is cut from each structure around the reacting atoms, with H on its 9 cut bonds. A gas is its own cluster. Those runs are our DFT code's, all-electron and scalar-relativistic, with the functionals in x2c-TZVPPall with added diffuse functions, and with no counterpoise correction. CCSD(T) is on restricted Hartree–Fock orbitals, with a frozen core and frozen natural orbitals, in x2c-TZVPPall, and MP2 adds the step to x2c-QZVPPall with diffuse functions, without extrapolating. Whatever the cluster leaves out, such as most of a molecule's binding by dispersion, stays the hybrid's. As a test of the cut, the change from r²SCAN+rVV10 to ωB97M-V in the barrier differs by 0.02 eV between cluster and slab, or 1% of that value.", "zero_point_terms": "They are harmonic, from the vibrations of 13 atoms at and around the reacting bonds, with all the others held. Each is for r²SCAN+rVV10's own states, and needn't suit a method whose value is between others.", "warnings": "The optimiser's points go through the program's interface for dynamics, which can warn of a trajectory's energy whenever the search jumps to an unrelated structure. A real change of electronic state at a given structure shows against its single point, and is then listed as a doubt."}, "known_errors": ["This sort of step hasn't been checked against measurements. Where 17 of our saddles' energies from the gas were set against experiments, mostly for small molecules on silicon and metals, r²SCAN+rVV10 was off by 0.38 eV on average (70% of their mean size), and too low in 16. On the same structures the error was 0.30 eV (55%) in rev-vdW-DF2, 0.28 eV (51%) in RPBE.", "In 94 random steps of this kind, a second search with two to four times the tries found a path more than 0.1 eV lower, or one with no barrier, in 6, where barriers averaged 1.0 eV. Six slower ones hadn't ended, and neither search can find a mechanism that wasn't among its routes.", "On our structures, mostly of non-metals, VASP's single points repeated 133 of r²SCAN+rVV10's barriers to 0.008 eV on average (1% of their mean size), and 159 reaction energies to 0.012 eV (1%). A finer k-mesh moved such values by under 0.01 eV on average (under 1%), and by 0.17 eV at most.", "Energies are electronic ones, extrapolated to no smearing, with no zero-point, thermal or entropy terms and no spin–orbit coupling. They hold for this slab and coverage, and the slab's size wasn't varied for this case."], "reacting_bonds": {"site_and_mechanism": "the molecule's Ge atom gives one of its own H atoms to the leaving group, and takes the surface's", "bonds_to_form": ["Ge297–Si23", "Ge297–H295", "H302–Ge298"], "bonds_to_break": ["Ge297–Ge298", "Ge297–H302", "Si23–H295"]}, "outcome": "Two saddles were found on the path.", "values": [{"quantity": "barrier", "definition": "The energy of saddle 1 less that of the path's start. It's the path's largest rise from a minimum to a later saddle.", "eV": {"r²SCAN+rVV10": 1.54, "CCSD(T) on a cluster": 1.72, "HSE06-D3(BJ)": 1.59, "rev-vdW-DF2": 1.38, "RPBE": 1.4, "ωB97M-V": 1.7}, "agreement": "The slab's 4 methods with dispersion span 0.32 eV, or 21% of r²SCAN+rVV10's value.", "zero_point_term_to_add_eV": {"r²SCAN+rVV10": -0.08}}, {"quantity": "saddle's energy from the gas", "definition": "The energy of saddle 1 less that of the reactants apart. It's negative where the saddle lies below the gas's level.", "eV": {"r²SCAN+rVV10": 1.18, "CCSD(T) on a cluster": 1.23, "HSE06-D3(BJ)": 1.07, "rev-vdW-DF2": 1.02, "RPBE": 1.66, "ωB97M-V": 1.21}, "agreement": "The slab's 4 methods with dispersion agree on the sign, and span 0.19 eV, or 16% of r²SCAN+rVV10's value. RPBE, without dispersion, has the same sign as r²SCAN+rVV10.", "zero_point_term_to_add_eV": {"r²SCAN+rVV10": -0.07}}, {"quantity": "reverse barrier", "definition": "The energy of saddle 1 less that of the path's end. It's the largest such rise on the way back from the path's end.", "eV": {"r²SCAN+rVV10": 1.54, "CCSD(T) on a cluster": 1.7, "HSE06-D3(BJ)": 1.63, "rev-vdW-DF2": 1.4, "RPBE": 1.49, "ωB97M-V": 1.65}, "agreement": "The slab's 4 methods with dispersion span 0.25 eV, or 16% of r²SCAN+rVV10's value.", "zero_point_term_to_add_eV": {"r²SCAN+rVV10": -0.07}}, {"quantity": "largest rise", "definition": "Each method's own largest rise from one state to a later one, between the reactants and the products, among the states that it calculated. In r²SCAN+rVV10 it's from the path's start to saddle 1.", "eV": {"r²SCAN+rVV10": 1.54, "CCSD(T) on a cluster": 1.72, "HSE06-D3(BJ)": 1.59, "rev-vdW-DF2": 1.38, "RPBE": 1.66, "ωB97M-V": 1.7}, "agreement": "The slab's 4 methods with dispersion span 0.32 eV, or 21% of r²SCAN+rVV10's value.", "zero_point_term_to_add_eV": {"r²SCAN+rVV10": -0.08}}, {"quantity": "adsorption energy", "definition": "The energy of the path's start less that of the reactants apart. It's negative where the gas binds, before it reacts. Only places near the reacting sites were searched.", "eV": {"r²SCAN+rVV10": -0.37, "CCSD(T) on a cluster": -0.49, "HSE06-D3(BJ)": -0.53, "rev-vdW-DF2": -0.36, "RPBE": 0.26, "ωB97M-V": -0.49}, "agreement": "The slab's 4 methods with dispersion agree on the sign, and span 0.17 eV, or 46% of r²SCAN+rVV10's value. RPBE, without dispersion, has the opposite sign to r²SCAN+rVV10.", "zero_point_term_to_add_eV": {"r²SCAN+rVV10": 0.01}}, {"quantity": "reaction energy", "definition": "The energy of the products apart less that of the reactants apart. It's negative where the step releases energy. The surface after was relaxed from this path's end, and may not be in its lowest form.", "eV": {"r²SCAN+rVV10": -0.14, "CCSD(T) on a cluster": -0.17, "HSE06-D3(BJ)": -0.25, "rev-vdW-DF2": -0.16, "RPBE": 0.02, "ωB97M-V": -0.15}, "agreement": "The slab's 4 methods with dispersion agree on the sign, and span 0.11 eV, or 79% of r²SCAN+rVV10's value.", "zero_point_term_to_add_eV": {"r²SCAN+rVV10": -0.02}}, {"quantity": "reaction energy before anything leaves", "definition": "The energy of the path's end less that of the reactants apart.", "eV": {"r²SCAN+rVV10": -0.36, "CCSD(T) on a cluster": -0.47, "HSE06-D3(BJ)": -0.56, "rev-vdW-DF2": -0.38, "RPBE": 0.16, "ωB97M-V": -0.45}, "agreement": "The slab's 4 methods with dispersion agree on the sign, and span 0.20 eV, or 56% of r²SCAN+rVV10's value. RPBE, without dispersion, has the opposite sign to r²SCAN+rVV10.", "zero_point_term_to_add_eV": {"r²SCAN+rVV10": 0.0}}, {"quantity": "desorption energy of what leaves", "definition": "The energy of the products apart less that of the path's end. It includes the surface's relaxation afterwards, and no barrier to it was searched for.", "eV": {"r²SCAN+rVV10": 0.22, "CCSD(T) on a cluster": 0.3, "HSE06-D3(BJ)": 0.31, "rev-vdW-DF2": 0.22, "RPBE": -0.14, "ωB97M-V": 0.29}, "agreement": "The slab's 4 methods with dispersion agree on the sign, and span 0.09 eV, or 41% of r²SCAN+rVV10's value. RPBE, without dispersion, has the opposite sign to r²SCAN+rVV10.", "zero_point_term_to_add_eV": {"r²SCAN+rVV10": -0.02}}], "rate_constants": {"about": "log₁₀ of rates in s⁻¹ over one saddle at one site, by harmonic transition-state theory. Each takes its method's energies, and r²SCAN+rVV10's quantum vibrations of the atoms that the zero-point terms cover, with those under 50 cm⁻¹ raised to that. The spread is that of the methods with dispersion. It isn't the whole error, since tunnelling, other paths, anharmonic motion and the other atoms' entropy are left out. None is given where a barrier is too low for the theory, or from a molecule that the method binds by under 3kT. They haven't been checked against measurements, and aren't rates of growth or etching.", "tables": [{"of": "From the gas over saddle 1. It's for a free site and an ideal gas at 1 Torr, and holds while adsorbed molecules mostly desorb again. None is given where they would mostly fill the site.", "rates": [{"celsius": 400, "log10_per_second": {"r²SCAN+rVV10": -5.7, "CCSD(T) on a cluster": -6.1, "HSE06-D3(BJ)": -4.9, "rev-vdW-DF2": -4.6, "RPBE": -9.3, "ωB97M-V": -6.0}, "spread_in_decades": 1.5}, {"celsius": 600, "log10_per_second": {"r²SCAN+rVV10": -3.6, "CCSD(T) on a cluster": -3.9, "HSE06-D3(BJ)": -3.0, "rev-vdW-DF2": -2.7, "RPBE": -6.3, "ωB97M-V": -3.7}, "spread_in_decades": 1.2}, {"celsius": 800, "log10_per_second": {"r²SCAN+rVV10": -2.2, "CCSD(T) on a cluster": -2.4, "HSE06-D3(BJ)": -1.7, "rev-vdW-DF2": -1.4, "RPBE": -4.4, "ωB97M-V": -2.3}, "spread_in_decades": 1.0}, {"celsius": 1000, "log10_per_second": {"r²SCAN+rVV10": -1.2, "CCSD(T) on a cluster": -1.4, "HSE06-D3(BJ)": -0.7, "rev-vdW-DF2": -0.6, "RPBE": -3.1, "ωB97M-V": -1.3}, "spread_in_decades": 0.8}]}, {"of": "From the path's start over saddle 1. The molecule can desorb instead, so this doesn't rank gases by how readily they react.", "rates": [{"celsius": 400, "log10_per_second": {"r²SCAN+rVV10": 2.3, "CCSD(T) on a cluster": 0.9, "HSE06-D3(BJ)": 1.9, "rev-vdW-DF2": 3.4, "RPBE": null, "ωB97M-V": 1.1}, "spread_in_decades": 2.5}, {"celsius": 600, "log10_per_second": {"r²SCAN+rVV10": 4.8, "CCSD(T) on a cluster": 3.8, "HSE06-D3(BJ)": 4.5, "rev-vdW-DF2": 5.8, "RPBE": null, "ωB97M-V": 3.9}, "spread_in_decades": 2.0}, {"celsius": 800, "log10_per_second": {"r²SCAN+rVV10": 6.5, "CCSD(T) on a cluster": 5.6, "HSE06-D3(BJ)": 6.2, "rev-vdW-DF2": 7.2, "RPBE": null, "ωB97M-V": 5.7}, "spread_in_decades": 1.6}, {"celsius": 1000, "log10_per_second": {"r²SCAN+rVV10": 7.6, "CCSD(T) on a cluster": 6.9, "HSE06-D3(BJ)": 7.4, "rev-vdW-DF2": 8.2, "RPBE": null, "ωB97M-V": 6.9}, "spread_in_decades": 1.3}]}, {"of": "Backwards from the path's end over saddle 1. The molecule can desorb instead, so this doesn't rank gases by how readily they react.", "rates": [{"celsius": 400, "log10_per_second": {"r²SCAN+rVV10": 1.2, "CCSD(T) on a cluster": 0.0, "HSE06-D3(BJ)": 0.5, "rev-vdW-DF2": 2.2, "RPBE": null, "ωB97M-V": 0.3}, "spread_in_decades": 2.2}, {"celsius": 600, "log10_per_second": {"r²SCAN+rVV10": null, "CCSD(T) on a cluster": 2.8, "HSE06-D3(BJ)": 3.2, "rev-vdW-DF2": null, "RPBE": null, "ωB97M-V": 3.1}}, {"celsius": 800, "log10_per_second": {"r²SCAN+rVV10": null, "CCSD(T) on a cluster": null, "HSE06-D3(BJ)": 4.9, "rev-vdW-DF2": null, "RPBE": null, "ωB97M-V": null}}]}]}, "notes": ["Ge297–H302 parted between intermediate 1 and intermediate 2, along a rough scan that rose by 0.05 eV at most and stayed below the highest saddle.", "Where two minima follow each other on the path, the saddle between them wasn't located. They can differ in conformation or in bonding.", "HSE06-D3(BJ)'s values are less sure, since the program warned of saddle 2 (dispersion reference change)."], "states": {"about": "All of these are r²SCAN+rVV10's, unless a key names another method. An atom's number is its place in the cell, and a bonded neighbour is any atom within about 1.3 times the sum of the covalent radii, which at a saddle can be a mere contact. Energies count from the surface before the step, with any arriving gas far away. An imaginary wavenumber is from DFT's curvature along a direction that the optimiser's model gave, so its size is a lower limit. Stiff vibrations are the harmonic ones above 1300 cm⁻¹, of the atoms around the reacting bonds alone. Bader's charges are left out where their basins were doubtful, and on a slab with covalent bonds between like atoms, where their signs can mislead. Löwdin's are on another scale, and are too positive by the electrons that their orbitals miss, as their mean shows. A slab's gap and edges are those of the whole thin slab at its k-points, surface states and underside included, so they aren't the material's own. Those points omit Γ, so they can overstate even the slab's gap, and serve only to compare states. Where a molecule has no bound empty level, its LUMO is a state of its box. The dipole is the whole cell's, and is positive where its positive end is on top.", "in_order": [{"state": "the surface before the step", "is": "a minimum", "lengths_Å": {"Si23–H295": 1.49}, "stiff_vibrations_per_cm": [2156], "bonded_neighbours_Å": {"Si23": "H295 1.49, Si55 2.38, Si54 2.40, Si27 2.50", "H295": "Si23 1.49"}, "loewdin_charges_e": {"Si23": 0.17, "H295": -0.04, "mean of all atoms": 0.04}, "gap_eV": {"r²SCAN+rVV10": 1.42, "HSE06-D3(BJ)": 1.85}, "band_edges_from_the_vacuum_eV": {"r²SCAN+rVV10": {"highest_filled": -5.29, "lowest_empty": -3.87}, "HSE06-D3(BJ)": {"highest_filled": -5.52, "lowest_empty": -3.67}}, "dipole_e_Å": 0.47}, {"state": "the arriving gas", "is": "a molecule of Ge₂H₆", "lengths_Å": {"H302–Ge298": 3.26, "Ge297–Ge298": 2.4, "Ge297–H302": 1.52}, "stiff_vibrations_per_cm": [2136, 2141, 2145, 2146, 2155, 2156], "bonded_neighbours_Å": {"Ge297": "H304 1.52, H303 1.52, H302 1.52, Ge298 2.40", "Ge298": "H300 1.52, H301 1.52, H299 1.52, Ge297 2.40", "H302": "Ge297 1.52"}, "loewdin_charges_e": {"Ge297": 0.28, "Ge298": 0.28, "H302": -0.04, "mean of all atoms": 0.04}, "homo_lumo_gap_eV": {"r²SCAN+rVV10": 6.99, "HSE06-D3(BJ)": 7.16}}, {"state": "the path's start", "is": "a minimum", "energy_eV": -0.37, "lengths_Å": {"Ge297–Si23": 4.65, "Ge297–H295": 3.92, "H302–Ge298": 3.27, "Ge297–Ge298": 2.41, "Ge297–H302": 1.53, "Si23–H295": 1.49}, "stiff_vibrations_per_cm": [2099, 2108, 2134, 2139, 2142, 2150, 2157], "bonded_neighbours_Å": {"Si23": "H295 1.49, Si55 2.39, Si54 2.40, Si27 2.50", "H295": "Si23 1.49", "Ge297": "H303 1.52, H302 1.53, H304 1.53, Ge298 2.41", "Ge298": "H301 1.52, H300 1.53, H299 1.53, Ge297 2.41", "H302": "Ge297 1.53"}, "loewdin_charges_e": {"Si23": 0.17, "H295": -0.05, "Ge297": 0.26, "Ge298": 0.26, "H302": -0.03, "mean of all atoms": 0.04}, "gap_eV": {"r²SCAN+rVV10": 1.42, "HSE06-D3(BJ)": 1.86}, "dipole_e_Å": 0.52}, {"state": "saddle 1", "is": "a saddle", "energy_eV": 1.18, "lengths_Å": {"Ge297–Si23": 4.11, "Ge297–H295": 3.37, "H302–Ge298": 2.22, "Ge297–Ge298": 2.65, "Ge297–H302": 1.57, "Si23–H295": 1.49}, "angles_deg": {"Ge298–Ge297–Si23": 126, "H302–Ge297–Si23": 157, "H295–Si23–Ge297": 51, "Ge298–Ge297–H295": 128, "H302–Ge297–H295": 138, "Si23–H295–Ge297": 109, "Ge297–Ge298–H302": 36, "Ge297–H302–Ge298": 87}, "imaginary_wavenumber_per_cm": 194, "stiff_vibrations_per_cm": [1965, 1999, 2016, 2082, 2128, 2144, 2165], "bonded_neighbours_Å": {"Si23": "H295 1.49, Si55 2.38, Si54 2.40, Si27 2.51", "H295": "Si23 1.49", "Ge297": "H303 1.56, H304 1.56, H302 1.57, Ge298 2.65", "Ge298": "H301 1.53, H300 1.53, H299 1.53, Ge297 2.65", "H302": "Ge297 1.57"}, "loewdin_charges_e": {"Si23": 0.17, "H295": -0.05, "Ge297": 0.04, "Ge298": 0.45, "H302": 0.0, "mean of all atoms": 0.04}, "gap_eV": {"r²SCAN+rVV10": 1.42, "HSE06-D3(BJ)": 1.85}, "dipole_e_Å": 0.53}, {"state": "intermediate 1", "is": "a minimum", "energy_eV": 1.03, "lengths_Å": {"Ge297–Si23": 3.25, "Ge297–H295": 2.19, "H302–Ge298": 1.58, "Ge297–Ge298": 3.2, "Ge297–H302": 1.93, "Si23–H295": 1.52}}, {"state": "intermediate 2", "is": "a minimum", "energy_eV": 0.98, "lengths_Å": {"Ge297–Si23": 2.85, "Ge297–H295": 1.72, "H302–Ge298": 1.52, "Ge297–Ge298": 5.02, "Ge297–H302": 3.77, "Si23–H295": 1.64}}, {"state": "saddle 2", "is": "a saddle", "energy_eV": 1.08, "lengths_Å": {"Ge297–Si23": 2.63, "Ge297–H295": 1.55, "H302–Ge298": 1.52, "Ge297–Ge298": 5.73, "Ge297–H302": 4.54, "Si23–H295": 2.48}, "angles_deg": {"Ge298–Ge297–Si23": 94, "H302–Ge297–Si23": 92, "H295–Si23–Ge297": 35, "Ge298–Ge297–H295": 123, "H302–Ge297–H295": 113, "Si23–H295–Ge297": 78, "Ge297–Ge298–H302": 33, "Ge297–H302–Ge298": 136}, "imaginary_wavenumber_per_cm": 447, "stiff_vibrations_per_cm": [2021, 2048, 2053, 2130, 2159, 2169, 2171], "bonded_neighbours_Å": {"Si23": "Si55 2.39, Si54 2.40, Si27 2.51, Ge297 2.63", "H295": "Ge297 1.55", "Ge297": "H295 1.55, H303 1.55, H304 1.55, Si23 2.63", "Ge298": "H300 1.52, H302 1.52, H301 1.52, H299 1.53", "H302": "Ge298 1.52"}, "loewdin_charges_e": {"Si23": 0.21, "H295": -0.02, "Ge297": 0.08, "Ge298": 0.37, "H302": -0.05, "mean of all atoms": 0.04}, "gap_eV": {"r²SCAN+rVV10": 1.42, "HSE06-D3(BJ)": 1.85}, "dipole_e_Å": 0.51}, {"state": "the path's end", "is": "a minimum", "energy_eV": -0.36, "lengths_Å": {"Ge297–Si23": 2.37, "Ge297–H295": 1.53, "H302–Ge298": 1.52, "Ge297–Ge298": 5.75, "Ge297–H302": 4.52, "Si23–H295": 3.25}, "stiff_vibrations_per_cm": [2119, 2128, 2132, 2135, 2159, 2170, 2170], "bonded_neighbours_Å": {"Si23": "Ge297 2.37, Si55 2.39, Si54 2.40, Si27 2.51", "H295": "Ge297 1.53", "Ge297": "H295 1.53, H304 1.53, H303 1.53, Si23 2.37", "Ge298": "H302 1.52, H300 1.52, H301 1.52, H299 1.53", "H302": "Ge298 1.52"}, "loewdin_charges_e": {"Si23": 0.06, "H295": -0.03, "Ge297": 0.25, "Ge298": 0.37, "H302": -0.04, "mean of all atoms": 0.04}, "gap_eV": {"r²SCAN+rVV10": 1.43, "HSE06-D3(BJ)": 1.86}, "dipole_e_Å": 0.49}, {"state": "the surface after the step", "is": "a minimum", "lengths_Å": {"Ge297–Si23": 2.37, "Ge297–H295": 1.53, "Si23–H295": 3.25}, "stiff_vibrations_per_cm": [2113, 2128, 2131], "bonded_neighbours_Å": {"Si23": "Ge297 2.37, Si55 2.39, Si54 2.40, Si27 2.51", "H295": "Ge297 1.53", "Ge297": "H304 1.53, H295 1.53, H303 1.53, Si23 2.37"}, "loewdin_charges_e": {"Si23": 0.06, "H295": -0.03, "Ge297": 0.25, "mean of all atoms": 0.04}, "gap_eV": {"r²SCAN+rVV10": 1.42, "HSE06-D3(BJ)": 1.85}, "band_edges_from_the_vacuum_eV": {"r²SCAN+rVV10": {"highest_filled": -5.29, "lowest_empty": -3.87}, "HSE06-D3(BJ)": {"highest_filled": -5.53, "lowest_empty": -3.67}}, "dipole_e_Å": 0.46}, {"state": "the leaving gas", "is": "a molecule of GeH₄", "lengths_Å": {"H302–Ge298": 1.52}, "stiff_vibrations_per_cm": [2164, 2174, 2175, 2176], "bonded_neighbours_Å": {"Ge298": "H299 1.52, H302 1.52, H300 1.52, H301 1.52", "H302": "Ge298 1.52"}, "loewdin_charges_e": {"Ge298": 0.39, "H302": -0.04, "mean of all atoms": 0.04}, "homo_lumo_gap_eV": {"r²SCAN+rVV10": 8.5, "HSE06-D3(BJ)": 8.66}}]}, "structures": {"about": "Positions in Å of the reacting groups and the atoms that hold them, with the vacuum along +z. The slab is periodic in its plane, so two bonded atoms may be printed a cell apart. The minima and saddles are r²SCAN+rVV10's.", "the path's start": "Si23 7.71 10.64 13.74; Si27 7.75 13.13 13.57; Si54 5.77 9.88 12.56; Si55 9.61 9.85 12.53; H295 7.73 10.15 15.15; Ge297 5.15 12.16 17.31; Ge298 2.75 12.12 17.50; H299 2.08 12.31 16.14; H300 2.29 10.79 18.08; H301 2.27 13.25 18.42; H302 5.76 13.05 18.38; H303 5.72 10.75 17.47; H304 5.59 12.69 15.94", "saddle 1": "Si23 7.72 10.62 13.74; Si27 7.75 13.13 13.58; Si54 5.77 9.87 12.56; Si55 9.61 9.85 12.52; H295 7.75 10.12 15.14; Ge297 6.14 12.27 17.15; Ge298 3.57 12.30 17.81; H299 2.75 12.32 16.51; H300 3.22 11.06 18.62; H301 3.26 13.56 18.61; H302 5.62 12.32 18.63; H303 5.31 11.06 16.63; H304 5.30 13.45 16.55", "saddle 2": "Si23 7.71 10.63 13.76; Si27 7.75 13.13 13.56; Si54 5.77 9.88 12.55; Si55 9.60 9.85 12.53; H295 8.94 10.59 15.90; Ge297 7.69 9.74 16.23; Ge298 2.56 12.01 17.44; H299 1.84 12.25 16.13; H300 2.34 10.56 17.87; H301 2.02 12.96 18.50; H302 4.05 12.25 17.24; H303 7.69 8.63 15.15; H304 6.49 10.64 15.84", "the path's end": "Si23 7.71 10.63 13.75; Si27 7.75 13.13 13.56; Si54 5.77 9.88 12.55; Si55 9.61 9.85 12.53; H295 8.93 10.33 16.75; Ge297 7.70 9.84 15.99; Ge298 2.58 12.02 17.44; H299 1.84 12.29 16.13; H300 2.34 10.58 17.85; H301 2.06 12.97 18.51; H302 4.07 12.25 17.21; H303 7.69 8.32 16.02; H304 6.46 10.34 16.72"}, "run_times": ["relaxations with the learned potential PET-MAD and D3(BJ) (296 atoms): 41 s on 8 vCPUs (AMD EPYC).", "search for the step's paths with the learned potential PET-MAD and D3(BJ) (304 atoms): 9,423 s on 16 vCPUs (Intel Xeon).", "r²SCAN+rVV10 relaxation in our DFT code, with the learned potential PET-MAD choosing the steps, 4 runs (296 to 304 atoms): 129 to 223 s each on 16 vCPUs (AMD EPYC).", "a run of our DFT code that needed more memory, 12 runs (296 to 304 atoms): 168 to 345 s each on 16 vCPUs (AMD EPYC, Intel Xeon).", "r²SCAN+rVV10 single point in our DFT code, with a search for lower electronic states, 10 runs (296 to 304 atoms): 204 to 421 s each on 32 vCPUs (AMD EPYC, Intel Xeon).", "r²SCAN+rVV10 relaxation of a molecule in our DFT code, with the learned potential PET-MAD choosing the steps, 2 runs (5 to 8 atoms): 21 to 27 s each on 8 vCPUs (AMD EPYC).", "r²SCAN+rVV10 single point of a molecule in our DFT code, with a search for lower electronic states, 2 runs (5 to 8 atoms): 20 to 25 s each on 8 vCPUs (AMD EPYC).", "r²SCAN+rVV10 search for saddles and their ends in our DFT code, with the learned potential PET-MAD choosing the steps (304 atoms): 6,232 s on 16 vCPUs (AMD EPYC).", "rev-vdW-DF2 single point of a molecule in our DFT code, with a search for lower electronic states, 2 runs (5 to 8 atoms): 14 to 25 s each on 8 vCPUs (AMD EPYC, Intel Xeon).", "RPBE single point of a molecule in our DFT code, with a search for lower electronic states, 2 runs (5 to 8 atoms): 6 to 13 s each on 8 vCPUs (AMD EPYC, Intel Xeon).", "HSE06-D3(BJ) single point of a molecule in our DFT code, with a search for lower electronic states, 2 runs (5 to 8 atoms): 18 to 27 s each on 8 vCPUs (AMD EPYC, Intel Xeon).", "ωB97M-V single point of a molecule in our DFT code, with a search for lower electronic states, 2 runs (5 to 8 atoms): 39 to 84 s each on 8 vCPUs (AMD EPYC, Intel Xeon).", "rev-vdW-DF2 single point in our DFT code, with a search for lower electronic states (296 atoms): 148 s on 32 vCPUs (AMD EPYC).", "RPBE single point in our DFT code, with a search for lower electronic states (296 atoms): 235 s on 16 vCPUs (AMD EPYC).", "HSE06-D3(BJ) single point in our DFT code, with a search for lower electronic states (296 atoms): 47 s on one H200.", "ωB97M-V single point in our DFT code, with a search for lower electronic states (296 atoms): 210 s on one H200.", "rev-vdW-DF2 single points on 5 structures in our DFT code, with a search for lower electronic states (304 atoms): 901 s on 32 vCPUs (AMD EPYC).", "RPBE single points on 5 structures in our DFT code, with a search for lower electronic states (304 atoms): 1,602 s on 16 vCPUs (AMD EPYC).", "HSE06-D3(BJ) single points on 5 structures in our DFT code, with a search for lower electronic states (304 atoms): 231 s on one H200.", "ωB97M-V single points on 5 structures in our DFT code, with a search for lower electronic states (304 atoms): 1,115 s on one H100.", "r²SCAN+rVV10 force constants by finite differences in our DFT code, 6 runs (296 to 304 atoms): 1,443 to 4,349 s each on 16 vCPUs (AMD EPYC, Intel Xeon).", "r²SCAN+rVV10 force constants by finite differences in our DFT code, 2 runs (5 to 8 atoms): 106 to 114 s each on 8 vCPUs (AMD EPYC, Intel Xeon).", "single points of a molecule or a capped cluster in HSE06-D3(BJ), ωB97M-V, r²SCAN+rVV10, in a triple-zeta basis, in our DFT code, 8 runs (5 to 22 atoms): 7 to 22 s each on 8 vCPUs (AMD EPYC).", "CCSD(T) of a molecule or a capped cluster in a triple-zeta basis, with MP2 in a quadruple-zeta one, in our DFT code, 3 runs (5 to 14 atoms): 7 to 48 s each on 8 vCPUs (AMD EPYC).", "CCSD(T) of a molecule or a capped cluster in a triple-zeta basis, with MP2 in a quadruple-zeta one, in our DFT code, 5 runs (17 to 22 atoms): 61 to 199 s each on 16 vCPUs (AMD EPYC)."]}